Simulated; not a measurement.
{"material": "KTa₀.₅Sb₀.₅O₃/YGa₀.₇₅In₀.₂₅O₃ on SrTiO₃(001)", "family": "junctions of perovskite oxides", "design": {"substrate": "SrTiO3", "face": "001", "first": "KTa0.5Sb0.5O3", "second": "YGa0.75In0.25O3"}, "junction": "KTa₀.₅Sb₀.₅O₃/YGa₀.₇₅In₀.₂₅O₃ on SrTiO₃(001)", "structure": "perovskite", "substrate": "SrTiO₃", "face": "(001)", "method": {"program": "dft", "version": "0.2.0 for most permittivities and relaxations of superlattices", "settings": "PAW at 520 eV. Each layer is relaxed in r²SCAN as a strained bulk crystal. Its band edges are those of a dielectric-dependent hybrid, which is PBE0 with its share of exact exchange set once to the inverse of the layer's electronic permittivity in r²SCAN. r²SCAN adds the shifts from a finer k-mesh and from spin–orbit coupling. The potentials at the atoms of an r²SCAN superlattice line up the two layers, whose middles are held while the interfaces relax, and the barriers are the mean of its two interfaces'."}, "check_against_measurements": {"summary": "The barrier for holes was compared with five measured junctions (Schafranek et al., 2011; Treske et al., 2015; Baniecki et al., 2017; Kim et al., 2019; Hoffmann et al., 2026), which are too few for a verdict. Two of the five are photoemission values that their authors think 0.3 and 0.4 eV too small, and two more junctions were left out since laboratories disagree. Its mean error was 0.58 eV in a value, more than the measured values' mean size of 0.34 eV, and 0.43 eV in a change between two junctions, which beats predicting no change (0.73 eV) only through one of the five. Two barriers calculated as 1.1 eV were measured as 0.16 and 0.30 eV, and one calculated as −0.54 eV as 0.15 eV. HSE06, which hadn't been chosen beforehand, did better on the same five, with 0.37 eV in a value and 0.16 eV in a change. The barrier for electrons did worse than predicting no change, with a mean error of 1.2 eV on six junctions, whose values were derived from valence offsets and gaps, or from tunnelling fits that their authors call underestimates (Kim et al., 2017 and 2019; Cho et al., 2021). Alloys and the gaps are unchecked.", "properties": {"barrier for holes": {"bar": "missed, with too few cases, an error in a change of 0.43 eV, against a bar of 0.35 and 0.73 for predicting no change, and an error in a value of 0.58 eV, against a bar of 0.17", "least_change_taken_as_resolved": "0.75 eV"}}, "failed": {"barrier for electrons": "an error in a change of 0.83 eV, against a bar of 0.13 and 0.27 for predicting no change"}}, "warnings": "An alloy is one small ordered cell, the interfaces are undoped, and the atoms don't vibrate. Whether a layer could be grown, or would relax its strain, separate or take another structure, is untested. Each bulk layer keeps a centre of inversion, so a ferroelectric is calculated unpolarised. The superlattice's free planes can polarise. In five junctions with a titanate, barring their moves in the plane changed the r²SCAN line-up by up to 0.05 eV. Relaxed in the DFT code's r²SCAN, eleven alloys' lattice constants lay from 0.1% below to 0.8% above the interpolated ones, so an alloy's strains can be out by that much. Two B cations in equal amounts are in rock-salt order, whose gap may be far from a random alloy's. The layers share an AO plane at one interface and a BO₂ plane at the other, and the barriers are the mean of the two. Those planes leave no charge even where the cations' valences differ, so any electron gas is left out.", "definitions": "The barrier for electrons is the second layer's conduction edge less the first's, and that for holes is the first's valence edge less the second's. Of the four methods, the last is the result, and the only one that the check against measurements speaks of. The substrate only sets the lattice in the plane. Strain is positive under tension, against a lattice that in an alloy is interpolated linearly between calculated ones.", "barriers_from_the_first_layer_into_the_second_eV": {"r²SCAN": {"electrons": 0.702, "holes": -0.191}, "HSE06": {"electrons": 0.61, "holes": -0.267}, "dielectric-dependent hybrid": {"electrons": 0.558, "holes": -0.314}, "that hybrid with spin–orbit coupling": {"electrons": 0.571, "holes": -0.312}}, "calculated_alignment": "staggered (type II)", "layers": [{"material": "KTa₀.₅Sb₀.₅O₃", "is_an_ordered_model_of_an_alloy": true, "strains_along_the_cell_vectors_in_the_plane_percent": [-1.8, -1.8], "principal_strains_in_the_plane_percent": [-1.8, -1.8], "strain_along_the_growth_percent": 0.59, "mean_bonds_A": {"Ta–O": 1.97, "Sb–O": 1.967}, "mean_B_O_B_angles_degrees": {"in the plane": 179.9, "across the plane": 180.0}, "electronic_permittivity_r2scan": 4.12, "share_of_exact_exchange": 0.243, "orbitals_of_the_edges_r2scan": {"valence": {"O 2p": 1.0}, "conduction": {"O 2s": 0.214, "O 2p": 0.133, "Ta 6s": 0.01, "Ta 5d": 0.263, "Sb 5s": 0.378}}, "gap_eV": {"r²SCAN": 3.715, "HSE06": 4.808, "dielectric-dependent hybrid": 5.498, "that hybrid with spin–orbit coupling": 5.484}, "structure_before_relaxing_A": {"symbols": ["O", "O", "O", "O", "O", "O", "O", "O", "O", "O", "O", "O", "Ta", "Sb", "Sb", "Ta", "K", "K", "K", "K"], "cell": [[5.524, 0.0, 0.0], [0.0, 5.524, 0.0], [0.0, 0.0, 8.040941]], "positions": [[1.2429, 1.5191, -0.201048], [4.0049, 1.2429, 0.201048], [1.5191, 4.2811, -0.201048], [4.2811, 4.0049, 0.201048], [0.276167, 0.0, 2.010235], [2.485833, 2.762, 2.010235], [1.2429, 1.5191, 4.221518], [4.0049, 1.2429, 3.819423], [1.5191, 4.2811, 4.221518], [4.2811, 4.0049, 3.819423], [-0.276167, 0.0, 6.030706], [3.038167, 2.762, 6.030706], [0.0, 0.0, 0.0], [2.762, 2.762, 0.0], [0.0, 0.0, 4.020471], [2.762, 2.762, 4.020471], [2.762, 0.0, 2.010235], [0.0, 2.762, 2.010235], [2.762, 0.0, 6.030706], [0.0, 2.762, 6.030706]]}, "structure_after_relaxing_A": {"symbols": ["O", "O", "O", "O", "O", "O", "O", "O", "O", "O", "O", "O", "Ta", "Sb", "Sb", "Ta", "K", "K", "K", "K"], "cell": [[5.524, 0.0, 0.0], [0.0, 5.524, 0.0], [-0.000206, 0.0, 8.000584]], "positions": [[1.382159, 1.383961, 8.000215], [4.140122, 1.382276, 0.000379], [1.383673, 4.141724, 8.000205], [4.141635, 4.140039, 0.000369], [0.000403, -1.2e-05, 1.998149], [2.761494, 2.761988, 2.002143], [1.378019, 1.379724, 4.000671], [4.144262, 1.378039, 3.999923], [1.379532, 4.145961, 4.000661], [4.145775, 4.144276, 3.999913], [5.523391, 1.2e-05, 6.002435], [2.7623, 2.762012, 5.998441], [0.0, -0.0, 0.0], [2.762, 2.762, 0.0], [-0.000103, -0.0, 4.000292], [2.761897, 2.762, 4.000292], [2.762017, 2.9e-05, 2.000142], [-0.00012, 2.762029, 2.00015], [2.761777, -2.9e-05, 6.000442], [-8.6e-05, 2.761971, 6.000434]]}}, {"material": "YGa₀.₇₅In₀.₂₅O₃", "is_an_ordered_model_of_an_alloy": true, "strains_along_the_cell_vectors_in_the_plane_percent": [1.36, 1.36], "principal_strains_in_the_plane_percent": [1.36, 1.36], "strain_along_the_growth_percent": -1.16, "mean_bonds_A": {"In–O": 2.138, "Ga–O": 2.009}, "mean_B_O_B_angles_degrees": {"in the plane": 144.7, "across the plane": 140.4}, "electronic_permittivity_r2scan": 4.24, "share_of_exact_exchange": 0.236, "orbitals_of_the_edges_r2scan": {"valence": {"O 2p": 0.947, "In 4d": 0.027, "Ga 3d": 0.019, "Y 4d": 0.007}, "conduction": {"O 2s": 0.284, "O 2p": 0.134, "In 5s": 0.123, "Ga 4s": 0.254, "Y 4s": 0.011, "Y 5s": 0.187, "Y 4d": 0.007}}, "gap_eV": {"r²SCAN": 4.226, "HSE06": 5.15, "dielectric-dependent hybrid": 5.743, "that hybrid with spin–orbit coupling": 5.743}, "structure_before_relaxing_A": {"symbols": ["O", "O", "O", "O", "O", "O", "O", "O", "O", "O", "O", "O", "In", "Ga", "Ga", "Ga", "Y", "Y", "Y", "Y"], "cell": [[5.524, 0.0, 0.0], [0.0, 5.524, 0.0], [0.0, 0.0, 7.644887]], "positions": [[1.2429, 1.5191, -0.191134], [4.0049, 1.2429, 0.191134], [1.5191, 4.2811, -0.191134], [4.2811, 4.0049, 0.191134], [0.276183, 0.0, 1.911222], [2.485817, 2.762, 1.911222], [1.2429, 1.5191, 4.013577], [4.0049, 1.2429, 3.63131], [1.5191, 4.2811, 4.013577], [4.2811, 4.0049, 3.63131], [-0.276183, 0.0, 5.733665], [3.038183, 2.762, 5.733665], [0.0, 0.0, 0.0], [2.762, 2.762, 0.0], [0.0, 0.0, 3.822443], [2.762, 2.762, 3.822443], [2.762, 0.0, 1.911222], [0.0, 2.762, 1.911222], [2.762, 0.0, 5.733665], [0.0, 2.762, 5.733665]]}, "structure_after_relaxing_A": {"symbols": ["O", "O", "O", "O", "O", "O", "O", "O", "O", "O", "O", "O", "In", "Ga", "Ga", "Ga", "Y", "Y", "Y", "Y"], "cell": [[5.524, 0.0, 0.0], [0.0, 5.524, 0.0], [-0.017707, 0.080935, 7.617223]], "positions": [[1.109028, 1.840214, 7.157251], [3.733317, 1.105515, 0.445359], [1.772976, 4.49942, 7.171864], [4.397265, 3.764721, 0.459973], [0.637696, 0.272219, 2.008404], [2.120589, 3.014477, 1.937003], [1.093213, 1.705379, 4.25407], [3.851779, 1.143734, 3.372366], [1.654514, 4.461201, 4.244857], [4.413079, 3.899556, 3.363154], [4.868597, -0.191284, 5.608819], [3.385703, 2.590458, 5.68022], [0.0, 0.0, 0.0], [2.762, 2.762, 0.0], [-0.008854, 0.040468, 3.808612], [2.753146, 2.802468, 3.808612], [2.827135, -0.328306, 1.94366], [-0.081621, 2.465997, 1.962994], [2.679158, 0.409241, 5.673563], [0.063914, 3.138938, 5.654229]]}}], "superlattice": {"thicknesses_A": {"KTa₀.₅Sb₀.₅O₃": 22.0, "YGa₀.₇₅In₀.₂₅O₃": 24.8}, "atoms_held": [1, 3, 6, 8, 11, 14, 17, 20, 23, 26, 29, 31, 34, 36, 39, 42, 45, 48, 51, 53, 56, 59, 63, 66, 70, 73, 76, 79, 82, 85, 89, 92, 95, 98, 102, 105, 108, 111, 115, 118], "structure_before_relaxing_A": {"symbols": ["O", "O", "O", "O", "O", "O", "O", "O", "O", "O", "O", "O", "O", "O", "O", "O", "O", "O", "O", "O", "O", "O", "O", "O", "O", "O", "O", "O", "O", "O", "O", "O", "O", "Ta", "Ta", "Ta", "Sb", "Sb", "Sb", "Sb", "Sb", "Ta", "Ta", "Ta", "K", "K", "K", "K", "K", "K", "K", "K", "K", "K", "K", "O", "O", "O", "O", "O", "O", "O", "O", "O", "O", "O", "O", "O", "O", "O", "O", "O", "O", "O", "O", "O", "O", "O", "O", "O", "O", "O", "O", "O", "O", "O", "O", "O", "O", "O", "O", "O", "O", "O", "In", "In", "In", "Ga", "Ga", "Ga", "Ga", "Ga", "Ga", "Ga", "Ga", "Ga", "Ga", "Y", "Y", "Y", "Y", "Y", "Y", "Y", "Y", "Y", "Y", "Y", "Y", "Y"], "cell": [[5.524, 0.0, 0.0], [0.0, 5.524, 0.0], [-0.058114, 0.263039, 46.757581]], "positions": [[1.324251, 1.647, 46.757212], [1.382159, 1.383961, 8.000215], [1.381953, 1.383961, 16.000799], [4.139916, 1.382276, 8.000963], [4.13971, 1.382276, 16.001547], [1.325765, 4.404763, 46.757202], [1.383673, 4.141724, 8.000205], [1.383467, 4.141724, 16.000789], [4.141429, 4.140039, 8.000953], [4.141223, 4.140039, 16.001537], [0.000403, 5.523988, 1.998149], [0.000197, 5.523988, 9.998733], [-9e-06, 5.523988, 17.999317], [2.761494, 2.761988, 2.002143], [2.761288, 2.761988, 10.002727], [2.761082, 2.761988, 18.003311], [1.378019, 1.379724, 4.000671], [1.377813, 1.379724, 12.001255], [1.377607, 1.379724, 20.001839], [4.144262, 1.378039, 3.999923], [4.144056, 1.378039, 12.000507], [4.14385, 1.378039, 20.001091], [1.379532, 4.145961, 4.000661], [1.379326, 4.145961, 12.001245], [1.37912, 4.145961, 20.001829], [4.145775, 4.144276, 3.999913], [4.145569, 4.144276, 12.000497], [4.145363, 4.144276, 20.001081], [-0.000609, 5.524012, 6.002435], [-0.000815, 5.524012, 14.003019], [2.7623, 2.762012, 5.998441], [2.762094, 2.762012, 13.999025], [2.761888, 2.762012, 21.999609], [-0.0, 0.0, 0.0], [-0.000206, 5.524, 8.000584], [-0.000412, 5.524, 16.001168], [2.761794, 2.762, 8.000584], [2.761588, 2.762, 16.001168], [-0.000103, 5.524, 4.000292], [-0.000309, 5.524, 12.000876], [-0.000515, 5.524, 20.00146], [2.761897, 2.762, 4.000292], [2.761691, 2.762, 12.000876], [2.761485, 2.762, 20.00146], [2.762017, 5.524029, 2.000142], [2.761811, 5.524029, 10.000726], [2.761605, 5.524029, 18.00131], [-0.00012, 2.762029, 2.00015], [-0.000326, 2.762029, 10.000734], [-0.000532, 2.762029, 18.001318], [2.761777, 5.523971, 6.000442], [2.761571, 5.523971, 14.001026], [-8.6e-05, 2.761971, 6.000434], [-0.000292, 2.761971, 14.001018], [-0.000498, 2.761971, 22.001602], [1.121742, 1.779513, 23.44594], [1.104035, 1.860448, 31.063163], [1.086328, 1.941383, 38.680386], [3.728324, 1.125749, 24.351271], [3.710617, 1.206684, 31.968494], [3.69291, 1.287619, 39.585717], [3.733317, 1.105515, 0.445359], [1.78569, 4.438719, 23.460553], [1.767983, 4.519654, 31.077776], [1.750276, 4.600589, 38.694999], [4.392272, 3.784955, 24.365885], [4.374565, 3.86589, 31.983108], [4.356858, 3.946825, 39.600331], [4.397265, 3.764721, 0.459973], [0.632703, 0.292453, 25.914316], [0.614996, 0.373388, 33.531539], [0.597289, 0.454323, 41.148762], [2.115596, 3.034711, 25.842915], [2.097889, 3.115646, 33.460138], [2.080182, 3.196581, 41.077361], [1.08822, 1.725613, 28.159982], [1.070513, 1.806548, 35.777205], [1.052806, 1.887483, 43.394428], [3.846786, 1.163968, 27.278278], [3.829079, 1.244903, 34.895501], [3.811372, 1.325838, 42.512724], [1.649521, 4.481435, 28.150769], [1.631814, 4.56237, 35.767992], [1.614107, 4.643305, 43.385215], [4.408086, 3.91979, 27.269066], [4.390379, 4.000725, 34.886289], [4.372672, 4.08166, 42.503512], [4.881311, 5.272015, 21.897508], [4.863604, 5.35295, 29.514731], [4.845897, 5.433885, 37.131954], [4.82819, 5.51482, 44.749177], [3.38071, 2.610692, 29.586132], [3.363003, 2.691627, 37.203355], [3.345296, 2.772562, 44.820578], [-0.004993, 5.544234, 23.905912], [-0.0227, 5.625169, 31.523135], [-0.040407, 5.706104, 39.140358], [2.757007, 2.782234, 23.905912], [2.7393, 2.863169, 31.523135], [2.721593, 2.944104, 39.140358], [2.762, 2.762, -0.0], [-0.013847, 5.584702, 27.714524], [-0.031554, 5.665637, 35.331747], [-0.049261, 5.746572, 42.94897], [2.748153, 2.822702, 27.714524], [2.730446, 2.903637, 35.331747], [2.712739, 2.984572, 42.94897], [2.822142, 5.215928, 25.849572], [2.804435, 5.296863, 33.466795], [2.786728, 5.377798, 41.084018], [5.437386, 2.486231, 25.868906], [5.419679, 2.567166, 33.486129], [5.401972, 2.648101, 41.103352], [2.691872, 0.34854, 21.962252], [2.674165, 0.429475, 29.579475], [2.656458, 0.51041, 37.196698], [2.638751, 0.591345, 44.813921], [0.058921, 3.159172, 29.560141], [0.041214, 3.240107, 37.177364], [0.023507, 3.321042, 44.794587]]}, "structure_after_relaxing_A": {"symbols": ["O", "O", "O", "O", "O", "O", "O", "O", "O", "O", "O", "O", "O", "O", "O", "O", "O", "O", "O", "O", "O", "O", "O", "O", "O", "O", "O", "O", "O", "O", "O", "O", "O", "Ta", "Ta", "Ta", "Sb", "Sb", "Sb", "Sb", "Sb", "Ta", "Ta", "Ta", "K", "K", "K", "K", "K", "K", "K", "K", "K", "K", "K", "O", "O", "O", "O", "O", "O", "O", "O", "O", "O", "O", "O", "O", "O", "O", "O", "O", "O", "O", "O", "O", "O", "O", "O", "O", "O", "O", "O", "O", "O", "O", "O", "O", "O", "O", "O", "O", "O", "O", "In", "In", "In", "Ga", "Ga", "Ga", "Ga", "Ga", "Ga", "Ga", "Ga", "Ga", "Ga", "Y", "Y", "Y", "Y", "Y", "Y", "Y", "Y", "Y", "Y", "Y", "Y", "Y"], "cell": [[5.524, 0.0, 0.0], [0.0, 5.524, 0.0], [-0.058114, 0.263039, 46.757581]], "positions": [[1.122532, 1.783771, 46.340083], [1.382159, 1.383961, 8.000215], [1.375504, 1.385377, 15.954541], [4.139916, 1.382276, 8.000963], [4.13587, 1.389987, 16.024708], [1.489525, 4.58152, 46.344632], [1.383673, 4.141724, 8.000205], [1.367498, 4.145124, 15.951055], [4.141429, 4.140039, 8.000953], [4.132174, 4.151914, 16.02041], [0.108164, 5.526903, 1.981085], [0.000197, 5.523988, 9.998733], [0.105786, 5.536434, 17.992114], [2.663536, 2.761399, 1.995558], [2.761288, 2.761988, 10.002727], [2.630286, 2.796202, 17.974976], [1.379243, 1.356737, 4.023079], [1.377813, 1.379724, 12.001255], [1.302465, 1.473816, 20.190898], [4.151589, 1.363946, 3.948648], [4.144056, 1.378039, 12.000507], [3.995446, 1.285292, 19.813383], [1.368176, 4.135265, 4.023771], [1.379326, 4.145961, 12.001245], [1.532329, 4.367679, 20.256876], [4.149395, 4.140797, 3.948765], [4.145569, 4.144276, 12.000497], [4.259431, 4.056746, 19.80176], [-0.019062, 5.519463, 6.007964], [-0.000815, 5.524012, 14.003019], [2.777089, 2.75711, 5.995036], [2.762094, 2.762012, 13.999025], [3.033844, 2.662639, 21.876141], [-0.083752, 0.00749, 0.059201], [-0.000206, 5.524, 8.000584], [0.004496, 5.528515, 15.97786], [2.761794, 2.762, 8.000584], [2.74908, 2.769414, 15.991558], [0.001179, 5.512584, 4.026419], [-0.000309, 5.524, 12.000876], [-0.028419, 5.568011, 19.965892], [2.749951, 2.74985, 3.93988], [2.761691, 2.762, 12.000876], [2.796695, 2.834331, 19.993479], [2.74843, 5.482402, 2.013315], [2.761811, 5.524029, 10.000726], [2.752873, 5.53745, 17.947264], [0.00201, 2.726367, 2.016025], [-0.000326, 2.762029, 10.000734], [-0.012782, 2.750962, 17.947785], [2.762211, 5.51779, 5.996375], [2.761571, 5.523971, 14.001026], [-0.003151, 2.756604, 5.996226], [-0.000292, 2.761971, 14.001018], [0.024354, 2.911236, 22.033305], [1.349539, 1.596257, 23.61735], [1.104035, 1.860448, 31.063163], [1.089884, 1.948722, 38.68289], [3.870203, 1.14667, 24.280001], [3.710617, 1.206684, 31.968494], [3.704165, 1.313443, 39.615823], [3.914832, 1.136586, 0.063103], [1.930944, 4.477335, 23.606932], [1.767983, 4.519654, 31.077776], [1.751271, 4.609018, 38.702285], [4.38257, 3.809756, 24.465327], [4.374565, 3.86589, 31.983108], [4.342426, 3.972274, 39.635492], [4.396555, 3.894581, 0.063419], [0.64922, 0.249767, 25.964964], [0.614996, 0.373388, 33.531539], [0.59863, 0.470379, 41.149263], [2.141913, 3.0312, 25.907179], [2.097889, 3.115646, 33.460138], [2.071962, 3.209105, 41.090518], [1.108181, 1.714999, 28.179616], [1.070513, 1.806548, 35.777205], [1.028608, 1.90373, 43.401119], [3.873123, 1.16246, 27.274081], [3.829079, 1.244903, 34.895501], [3.797419, 1.318124, 42.556959], [1.669919, 4.470524, 28.189969], [1.631814, 4.56237, 35.767992], [1.612132, 4.670082, 43.38825], [4.441624, 3.892518, 27.314328], [4.390379, 4.000725, 34.886289], [4.388137, 4.089975, 42.564455], [5.01289, 5.560065, 21.870321], [4.864289, 5.352367, 29.526998], [4.845897, 5.433885, 37.131954], [4.940935, 5.598739, 44.793415], [3.39359, 2.601997, 29.606745], [3.363003, 2.691627, 37.203355], [3.235138, 2.824857, 44.792569], [0.080554, 5.447124, 23.938394], [-0.0227, 5.625169, 31.523135], [-0.040609, 5.716589, 39.142124], [2.760337, 2.790542, 24.030278], [2.7393, 2.863169, 31.523135], [2.719837, 2.954385, 39.143423], [2.790684, 2.804349, 0.029527], [0.004794, 5.562139, 27.738605], [-0.031554, 5.665637, 35.331747], [-0.023286, 5.751407, 42.953164], [2.774892, 2.832136, 27.750645], [2.730446, 2.903637, 35.331747], [2.664497, 2.994814, 42.952952], [2.858421, 5.232028, 25.844979], [2.804435, 5.296863, 33.466795], [2.790257, 5.390035, 41.099184], [5.469306, 2.444208, 25.899734], [5.419679, 2.567166, 33.486129], [5.383424, 2.656324, 41.129605], [2.748117, 0.406383, 22.180182], [2.677587, 0.428041, 29.59026], [2.656458, 0.51041, 37.196698], [2.649331, 0.588169, 44.826781], [0.068485, 3.156155, 29.558671], [0.041214, 3.240107, 37.177364], [-0.039305, 3.30112, 44.829954]]}}, "run_times": ["r²SCAN relaxation of a strained layer in the DFT code, 4 runs (20 atoms): 27 to 44 s each on 16 vCPUs (AMD EPYC).", "r²SCAN bands and permittivity of a strained layer in the DFT code, 2 runs (20 atoms): 71 to 153 s each on 16 vCPUs (AMD EPYC, Intel Xeon).", "r²SCAN, HSE06, dielectric-dependent hybrid and spin–orbit levels of a strained layer in the DFT code, 2 runs (20 atoms): 116 to 163 s each on 16 vCPUs (AMD EPYC).", "r²SCAN relaxation of the superlattice (120 atoms): 267 s on 16 vCPUs (Intel Xeon)."]}